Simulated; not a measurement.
{"formula": "La2O3", "space_group": "P-3m1", "property": "point defect", "of": {"defect": "Ta on La's site"}, "method": {"name": "HSE06 supercell at one k-point, with the atoms relaxed from where r²SCAN left them after a search in PBEsol, and corrected for its size, with r²SCAN's changes of energy in a larger supercell of 120 atoms", "program": "VASP 6.6.1, with our DFT code for the band gap and the permittivities, and pydefect 0.10.1 for the correction", "known_error": "Twelve levels of V to Ni in five semiconductors, none an oxide or halide, lay 0.2 eV too near the valence band on average and up to 0.75; those tests had no larger supercell, no relaxation in the hybrid and no 4d or 5d guest. This method failed a later check on impurities of many sorts, though it would have passed without the cases in Ge. It missed 11 of 52 measured levels, and we allowed at most a fifth. With each missed one put at a band edge, it was off by 17% of the gap on average, and a guess of mid-gap by 24%. That leaves out 54 more, which it hadn't settled or hadn't been run for. Of the 33 in hosts other than Ge it missed 2, and was off by 9%, against that guess's 24%."}, "notes": ["Charges from +2 to −4 were calculated, in a supercell of 60 atoms whose images lie 10.0 Å apart. There, at one mean-value k-point, away from Γ, VASP relaxed 35 defect structures with PBEsol, and then, with r²SCAN, the best at each charge that the defect held. A relaxation stops, often at its first step in the second functional, once it is predicted to gain under 4 meV more in the first or 8 meV in the second, and that gain is counted. One that runs out of steps may have up to 50 meV left. The size correction (after Kumagai and Oba) uses a static permittivity of 26 to 27 by axis.", "Where Ta has a partly filled d or f shell, its levels are less sure, since its starting structures and spins come from semilocal functionals, and a hybrid too can misplace such a shell. Much of the conduction-band bottom lies on La, whose 4f levels r²SCAN misplaces, so the defect's levels are less sure than usual.", "Each charge's spin was chosen at a k-point that splits degenerate levels, and in PBEsol unless another came close there, so a higher one may be the true one. Only the nearest neighbours are listed, so longer bonds may be left out.", "Spin–orbit coupling is left out, though it is strong in the 5d shell of Ta, so any level or spin that involves that shell is less sure.", "The remaining notes are on the crystal's structure and ground state.", "The gap in r²SCAN is typically 20 to 30% too narrow, by our tests."], "caution": "Some of these results are doubtful; see the notes after them.", "structure": {"cell": {"a": 3.935, "c": 6.126}, "sites": [["La", "2d", "1/3", "2/3", 0.2461], ["O", "1a", 0, 0, 0], ["O", "2d", "1/3", "2/3", 0.6461]], "relaxed_in": "r²SCAN", "starting_structure": "a calculated one from the Materials Project"}, "values": {"host_band_gap_eV": 5.28, "stable_charges": [2, 0, -2, -3, -4], "further_charges_may_be_stable": true, "transition_levels": [{"charges": "+2/0", "above_valence_band_eV": 4.28, "below_conduction_band_eV": 1.0}, {"charges": "0/-2", "above_valence_band_eV": 4.71, "below_conduction_band_eV": 0.57}, {"charges": "-2/-3", "above_valence_band_eV": 4.76, "below_conduction_band_eV": 0.52}, {"charges": "-3/-4", "above_valence_band_eV": 4.88, "below_conduction_band_eV": 0.4}]}, "ground_state": {"method": "r²SCAN", "program": "our DFT code", "energy_above_hull_meV_per_atom": 0, "magnetic_order": "none"}, "notes_on_the_results": {"notes": ["VASP then relaxed the perfect cell and seven of the defect's structures in HSE06, on the same lattice. The perfect cell's atoms moved by up to 0.01 Å, which gained 0.01 eV, and the defect's structures were given the same moves beforehand. The valence-band top is the perfect cell's highest level, moved by r²SCAN's step from its k-point to the true top. The gap of 5.28 eV is HSE06's by our DFT code on r²SCAN's structure, less the 0.01 eV by which relaxing narrowed it at the cell's k-point.", "With r²SCAN, VASP also relaxed the states that are stable or nearly so in a larger supercell, of 120 atoms whose images lie 13.6 Å apart, and corrected them likewise. That changed their energies by −0.04 eV at +2, −0.06 eV at +1, +0.06 eV at 0, +0.07 eV at −1, +0.11 eV at −2, +0.17 eV at −3 and +0.21 eV at −4. HSE06 wasn't run in that cell, and its energies at those charges are given the same changes. A still larger cell might move a level by up to as much again, either way.", "As the Fermi level rises through the gap, the defect's charge goes from +2 to 0, then −2, then −3, then −4. (+2/0) lies 4.28 eV above the valence-band top and 1.00 eV below the conduction-band bottom. It takes more than one electron at once, but there the charge +1 lies 0.08 eV higher, so near that a negative U isn't shown. (0/−2) lies 4.71 eV above the valence-band top and 0.57 eV below the conduction-band bottom. It takes more than one electron at once, but there the charge −1 lies 0.07 eV higher, so near that a negative U isn't shown. (−2/−3) lies 4.76 eV above the valence-band top and 0.52 eV below the conduction-band bottom. (−3/−4) lies 4.88 eV above the valence-band top and 0.40 eV below the conduction-band bottom.", "Counting from the valence-band top, the study from r²SCAN's energies, in HSE06's gap of 5.29 eV on r²SCAN's structure, has (+2/+1) at 4.23 eV; (+1/0) at 4.32 eV; (0/−2) at 4.60 eV; (−2/−3) at 4.74 eV; (−3/−4) at 4.81 eV.", "At a charge of +2, it has 6 O at 2.02 to 2.05 Å, where La had 7 O at 2.36 to 2.73 Å (of which 1 O is now 3.80 Å away), and one O atom has moved 1.1 Å away from the defect's site. At a charge of 0, it has 4 O at 1.94 to 2.00 Å, where La had 7 O at 2.36 to 2.73 Å (of which 3 O are now 3.34 to 3.72 Å away), and lies 0.9 Å off the site. At a charge of −2, with two unpaired electrons and 42% of the atoms' spin on one Ta, it has 3 O at 1.94 Å, where La had 7 O at 2.36 to 2.73 Å (of which 4 O are now 3.35 to 3.41 Å away), and lies 0.5 Å off the site, and one O atom has moved 1.4 Å away from the defect's site. At a charge of −3, with one unpaired electron and 50% of the atoms' spin on one Ta, it has 3 O at 1.97 Å, where La had 7 O at 2.36 to 2.73 Å (of which 4 O are now 3.29 to 3.49 Å away), and lies 0.5 Å off the site, and one O atom has moved 1.4 Å away from the defect's site. At a charge of −4, it has 3 O at 1.98 Å, where La had 7 O at 2.36 to 2.73 Å (of which 4 O are now 3.40 Å away), and lies 0.5 Å off the site, and one O atom has moved 1.4 Å away from the defect's site.", "The defect's own relaxation in HSE06 gained 0.03 eV at +2, 0.02 eV at +1, 0.02 eV at 0, 0.03 eV at −1, 0.02 eV at −2, 0.03 eV at −3 and 0.02 eV at −4.", "The following capture's numbers are only for information, and aren't settled, since one of its two states isn't counted as stable. At a charge of 0 the defect can capture a hole from the valence-band top, which frees 4.20 eV. The atoms then move, by 8.6 amu^½ Å in mass-weighted distance, and give 1.65 eV to phonons, so the emission peaks at 2.55 eV. Of that relaxation, 0.38 eV is the correction for the cell's size, mostly for the ions' polarisation beyond it. The motion and its forces are only those within the cell. By the forces that set off that motion, the phonons' mean energy is 33 meV, and so the Huang–Rhys factor is 50. That makes the band 0.55 eV wide at half its height in the cold, and 0.73 eV at 300 K. The two states' parabolas cross 0.99 eV up, which is the classical barrier to capture without light. Any error in HSE06's gap passes into these energies. This capture is at the level (+1/0), 4.20 eV above the valence-band top and 1.08 eV below the conduction-band bottom. That isn't among the levels above, since the state at a charge of +1 misses being stable by 0.08 eV where it comes nearest. In that state, with one unpaired electron and 75% of the atoms' spin on one Ta, it has 5 O at 1.95 to 2.12 Å, where La had 7 O at 2.36 to 2.73 Å (of which 2 O are now 3.39 to 3.45 Å away), and lies 0.5 Å off the site.", "In r²SCAN another spin lay about as low at a charge of −2. The hybrid may not have been run with that spin, so such a charge may be more stable than it seems here.", "The charge −3 is stable by only 0.06 eV, which is within this method's error, so it may not be stable at all. HSE06 often makes so wide a gap too narrow, by a few tenths of an eV or, in the widest, by over 2 eV, so levels may lie further from one edge or both than is given, and one just inside the true gap may be missed.", "The functionals r²SCAN and HSE06 agree that this defect can turn positive (a donor level) or negative (an acceptor level), but not on its charges: in r²SCAN it is stable at a charge of +2, +1, 0, −2, −3 and −4; in HSE06 at +2, 0, −2, −3 and −4. A level counts here however deep it is, and needn't dope the crystal. Further charges may be stable in each. Of the levels that can be compared, (0/−2) differs most: r²SCAN and HSE06 put it 87% and 89% of the way up their gaps, and differ by 2% of the gap. These results aren't independent: the hybrid starts from r²SCAN's structures and spins and tries no other charge, and r²SCAN takes HSE06's band edges. The defect wasn't calculated in DD-RSH-CAM.", "Across a series of dopants on La's site in this crystal, r²SCAN and HSE06 mostly agree on the trend of the levels that both give as values. Among 10 dopants, 46 pairs of those levels have the same charges and lie at least 5% of the gap apart in some functional, and both put 45 of these pairs in the same order. That leaves out any level that one of them doesn't settle, on which they may agree less. On whether a dopant can turn positive, negative, both or neither anywhere in the gap, they agree for 9 of the 9 whose stable charges both give. DD-RSH-CAM has too few of those levels to be compared."]}, "run_times": {"this_property": ["Our DFT code, r²SCAN single point (5 atoms, 144 k-points): 5 s on 4 vCPUs (AMD EPYC).", "Our DFT code, HSE06 single point with band energies (5 atoms, 75 k-points, bands at 7 k-points): 27 s on 16 vCPUs (AMD EPYC).", "Our DFT code, r²SCAN single point with band energies (5 atoms, 288 k-points, bands at 4 k-points): 5 s on 4 vCPUs (AMD EPYC).", "Our DFT code, r²SCAN DFPT Γ-point phonons, permittivity and Born charges with their ground state (5 atoms, 144 k-points, further k-points of its own for the field's response): 17 s on 4 vCPUs (AMD EPYC).", "pydefect, finite-size charge corrections, 51 runs: 2 to 4 s each on 4 vCPUs, summing to 2.2 min.", "Its runs, timed or not, include those on the perfect crystal, and the semilocal search for the defect's structures."]}}